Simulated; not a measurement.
{"title": "On fluorinated monoclinic ZrO₂(-111), with 18.0 F per nm², one Zr atom takes 4 tfac in exchange for the surface's halide", "sort": "ligand exchange", "process": "A model of a step in thermal atomic layer etching. Materials and reagents are varied systematically, so this pair needn't be a known or workable etch.", "surface": "fluorinated monoclinic ZrO₂(-111), with 18.0 F per nm². The reacting atom is one of the top Zr atoms, chosen for its bonds to F. As prepared it has 5 F and 3 O as neighbours, of which 1 F is terminal. But the starting surface here is a rebuilt form that a search found, 0.85 eV below the prepared one in r²SCAN+rVV10, in which the Zr atom has already come out onto the surface, 6.4 Å from its site, and has 6 F as neighbours. An O and an F have also traded sites 8 Å from that atom, which gives 0.2 eV of that gain.", "notation": "Each energy is that of its equation's right side less the left, so it's negative where energy is released. What isn't in square brackets is a gas. tfac is trifluoroacetylacetonate.", "series": [{"series": "On fluorides and fluorinated surfaces, a metal atom takes 4 tfac in exchange for the surface's halide", "what_changes": "the surface", "here": "fluorinated monoclinic ZrO₂(-111), with 18.0 F per nm²"}, {"series": "On fluorinated monoclinic ZrO₂(-111), with 18.0 F per nm², one Zr atom takes 4 of an anionic ligand in exchange for the surface's halide", "what_changes": "the ligand", "here": "tfac"}, {"series": "On fluorinated monoclinic ZrO₂(-111), with 18.0 F per nm², one Zr atom takes one tfac after another", "what_changes": "their number", "here": 4}, {"series": "On fluorides and fluorinated surfaces, a metal atom takes as many tfac as its valence", "what_changes": "the surface", "here": "fluorinated monoclinic ZrO₂(-111), with 18.0 F per nm²"}], "method": {"slab": "The slab was cut from the bulk crystal, with 3 trilayers, of which the lowest is held. Some of the top layer's O were each exchanged for two F, at places that were sought with the learned potential PET-MAD and ranked in r²SCAN+rVV10. That layer is an oxyfluoride, with about a quarter of the F below the surface. Its back has the same ending, which is held too. For this record DFT relaxed all but the 48 held atoms of the slab's 132 (Zr₃₆O₄₈F₄₈), in a periodic cell of 11.97 by 12.18 Å at 114° (1.33 nm²) that is 30 Å high.", "dft": "Plane-wave PAW DFT in our DFT code, with a cutoff of 570 eV (around which the plane waves fade out), the Γ point alone, Gaussian smearing of 0.02 eV and a dipole correction. Each gas is one molecule in a box, at the same cutoff. Structures were converged on r²SCAN+rVV10's own forces, to 0.03 eV/Å unless a doubt says otherwise, by our optimiser, in which a learned potential only chooses the next point. Each energy is then a single point with a search for lower electronic states, magnetic ones included. The values in HSE06-D3(BJ), rev-vdW-DF2, RPBE and ωB97M-V are such single points on r²SCAN+rVV10's structures, and not those methods' own minima or saddles. RPBE has no dispersion term, so can put a state that dispersion binds, as it does a large adsorbed molecule, far too high.", "search": "Each changed surface was searched with the potential PET-MAD-S 1.6, learned from r²SCAN without spin, with D3(BJ) added, in 480 to 768 relaxations from random starts, short hot dynamics, ligands placed anew and hops of anions. Only forms in which every ligand is whole and bonded to the reacting atom, and no other metal atom has moved by over 1.6 Å, were counted. Those counts include a deeper search, from new starts and with more moves of anions, for the starting surface, the surface with 3 tfac on its Zr atom and 3 F fewer, the surface with 4 tfac on its Zr atom and 4 F fewer and the surface without its Zr atom and 4 F. The prepared surface stays the start unless DFT puts another form over 0.1 eV lower. For the surface with 3 tfac on its Zr atom and 3 F fewer, DFT also relaxed a form that was found from another start, or on the matching slab of Hf. For the surface with 4 tfac on its Zr atom and 4 F fewer, DFT also relaxed a form that was found from another start, or on the matching slab of Hf. A further search began from a form of the state before that DFT had relaxed. The vacancy was also searched without the limit on moves, which found nothing over 0.1 eV below the given form. More starts were then made from these states' forms and their relatives' (with other ligands, or more or fewer, on this slab or a like one), and most were first relaxed and ranked with a second learned potential. Such a start led DFT to the given form of [the starting surface], [the surface with 3 tfac on its Zr atom and 3 F fewer] and [the surface without its Zr atom and 4 F]. This record's counts and times leave out that ranking, and the starts that weren't kept. Molecules' shapes and spins were searched with the learned potential OrbMol-v2. DFT relaxed the lowest one or few of each, and its own lowest is given. A lower form may exist."}, "known_errors": ["This sort missed our check against the temperatures at which chlorosilanes and TiCl₄ begin to etch fluoride powders, which tests only an order. Over 17 cases, the energy of an atom's whole removal from one flat face in r²SCAN+rVV10 put 28 of 38 like pairs (74%) in the measured order, where the mark was 75% and chance gives 50%. Those cases rest on seven slabs, and no other ligand or sort of surface was tested.", "A search with twice the effort and another seed led DFT to a form of one of the changed surfaces over 0.1 eV lower in 11 of 46 repeated cases (by up to 1.33 eV). Those repeats were made without any deeper search. On halides, slabs with 1.5 to 2.1 times the atoms changed 12 cases' energies by 0.076 eV on average (2.1% of their mean size), and by at most 0.22. VASP, on the same structures and where it found the same total moments, changed 26 cases' energies by 0.035 eV on average (1.3% of their mean size), and by at most 0.18. A finer k-mesh changed 24 cases' energies by 0.007 eV on average (0.2% of their mean size), and by at most 0.08.", "With two or more ligands on the atom, one search alone can miss a far lower form. ", "Molecules and crystals passed our check of the changes between like cases, against measured or tabulated enthalpies, which include the vibrations that these energies lack. r²SCAN+rVV10's mean errors, with their shares of the enthalpies' mean size, were 0.17 eV (5%) for 19 sublimations of halides, 0.10 eV (9%) for 13 gaseous dimers and adducts, 0.31 eV (33%) for 9 gas reactions that each exchange two to four F for Cl (half of it from InF₃ alone) and 0.33 eV (35%) for 4 reactions that form gaseous acetylacetonates. In the first two groups its values mostly lie above the enthalpies. On r²SCAN+rVV10's structures the four shares were 4, 8, 50 and 52% in HSE06-D3(BJ); 11, 10, 39 and 46% in rev-vdW-DF2; 43, 42, 41 and 53% in RPBE; 4, 5, 35 and 24% in ωB97M-V.", "Energies are electronic ones, extrapolated to no smearing, with no zero-point, thermal or entropy terms and no spin–orbit coupling. They hold for this slab and coverage, and the slab's size wasn't varied for this case.", "These are differences between minima. No barrier was calculated, nor any decomposition of the ligands, and each gas is the one written molecule, though some would condense or form larger ones."], "doubts": ["Some of these results are doubtful; see the notes after them."], "values": [{"quantity": "energy to take up the last ligand from its acid", "definition": "[the surface with 3 tfac on its Zr atom and 3 F fewer] + Htfac → [the surface with 4 tfac on its Zr atom and 4 F fewer] + HF", "eV": {"r²SCAN+rVV10": 0.39, "HSE06-D3(BJ)": 0.64, "rev-vdW-DF2": 0.58, "ωB97M-V": 0.31}}, {"quantity": "energy for the atom to leave with its ligands", "definition": "[the surface with 4 tfac on its Zr atom and 4 F fewer] → [the surface without its Zr atom and 4 F] + Zr(tfac)₄", "eV": {"r²SCAN+rVV10": 3.29, "HSE06-D3(BJ)": 3.16, "rev-vdW-DF2": 2.39, "ωB97M-V": 3.43}}, {"quantity": "energy for the atom to leave as its plain halide", "definition": "[the starting surface] → [the surface without its Zr atom and 4 F] + ZrF₄", "eV": {"r²SCAN+rVV10": 2.66, "HSE06-D3(BJ)": 2.46, "rev-vdW-DF2": 2.09, "RPBE": 0.89, "ωB97M-V": 2.71}, "agreement": "The 4 methods with dispersion agree on the sign, and span 0.62 eV, or 23% of r²SCAN+rVV10's value. RPBE, without dispersion, has the same sign as r²SCAN+rVV10."}, {"quantity": "energy of the whole removal from this site", "definition": "[the starting surface] + 4 Htfac → [the surface without its Zr atom and 4 F] + Zr(tfac)₄ + 4 HF", "eV": {"r²SCAN+rVV10": 2.38, "HSE06-D3(BJ)": 2.33, "rev-vdW-DF2": 2.22, "RPBE": 2.63, "ωB97M-V": 2.09}, "agreement": "The 4 methods with dispersion agree on the sign, and span 0.29 eV, or 12% of r²SCAN+rVV10's value. RPBE, without dispersion, has the same sign as r²SCAN+rVV10."}], "notes": ["With 3 tfac, 1 of the surface's own O has changed site. That state's energy includes this, on which the methods can differ much.", "With 3 tfac, the Zr atom has moved 6.6 Å from its place in the rebuilt surface.", "In the search for the surface with 4 tfac on its Zr atom and 4 F fewer, the learned potential met a form 0.53 eV below the given one, in which a ligand was no longer bonded to the reacting atom, and which DFT didn't calculate. That form was passed over, so the state may be metastable.", "With 4 tfac, 1 of the surface's own O has changed site. That state's energy includes this, on which the methods can differ much.", "With 4 tfac, the Zr atom has moved 6.6 Å from its place in the rebuilt surface.", "With 4 tfac, a ligand is mainly bonded to a neighbouring Zr atom."], "states": {"about": "All of these are r²SCAN+rVV10's, unless a key names another method. An atom's number is its place in the cell, and a bonded neighbour is any atom within about 1.3 times the sum of the covalent radii. A slab's gap and edges are those of the whole thin slab at its k-points, surface states and underside included, so they aren't the material's own. Where a molecule has no bound empty level, its LUMO is a state of its box. The dipole is the whole cell's, and is positive where its positive end is on top. Numbers differ from state to state. Positions are those of the reacting atom, its ligands and their bonded neighbours, or of the atoms around a vacancy, with the vacuum along +z.", "each": [{"state": "the starting surface", "formula": "Zr₃₆O₄₈F₄₈", "other_starts_relaxed_by_dft_lie_higher_by_eV": [0.19, 0.33, 0.33, 0.37, 0.37, 0.43, 0.43, 0.85], "bonded_neighbours_Å": {"Zr112": "F128 1.89, F131 1.89, F95 1.90, F124 2.22, F130 2.22, F127 2.24"}, "bonds_that_tie_it_to_the_surface_Å": {"Zr112": [2.22, 2.22, 2.24]}, "bader_charges_e": {"Zr112": 2.82}, "gap_eV": {"r²SCAN+rVV10": 4.6, "HSE06-D3(BJ)": 5.74}, "band_edges_from_the_vacuum_eV": {"r²SCAN+rVV10": {"highest_filled": -9.79, "lowest_empty": -5.18}, "HSE06-D3(BJ)": {"highest_filled": -10.65, "lowest_empty": -4.91}}, "dipole_e_Å": -0.2, "positions_Å": "F95 0.27 -3.77 18.82; Zr112 -0.48 -2.16 18.16; F124 -1.20 -0.70 16.65; F127 0.88 -2.41 16.40; F128 -1.99 -1.82 19.26; F130 -1.85 -3.40 16.92; F131 0.73 -0.84 18.77"}, {"state": "the surface with 3 tfac on its Zr atom and 3 F fewer", "formula": "Zr₃₆C₁₅H₁₂O₅₄F₅₄", "other_starts_relaxed_by_dft_lie_higher_by_eV": [0.08, 0.17, 0.29, 0.44, 0.44, 0.66, 1.68, 1.75, 1.93, 2.01], "bonded_neighbours_Å": {"Zr111": "F128 2.10, F125 2.15, O144 2.10, O139 2.11, O158 2.11, O153 2.13, O130 2.14"}, "bonds_that_tie_it_to_the_surface_Å": {"Zr111": [2.1, 2.15]}, "ligands'_bonds_to_metal_atoms_Å": ["tfac: O130–Zr111 2.14, O139–Zr111 2.11", "tfac: O144–Zr111 2.10, O153–Zr111 2.13", "tfac: O158–Zr111 2.11, O167–Zr112 2.08"], "rise_from_its_starting_place_Å": -0.06, "bader_charges_e": {"Zr111": 2.8, "O130": -1.22, "O139": -1.22, "O144": -1.22, "O153": -1.22, "O158": -1.24, "O167": -1.24, "sum over the ligands": -1.83}, "gap_eV": {"r²SCAN+rVV10": 3.15, "HSE06-D3(BJ)": 3.95}, "dipole_e_Å": 1.07}, {"state": "the surface with 4 tfac on its Zr atom and 4 F fewer", "formula": "Zr₃₆C₂₀H₁₆O₅₆F₅₆", "other_starts_relaxed_by_dft_lie_higher_by_eV": [0.11, 0.25, 0.32, 0.84, 0.89, 2.22, 2.22, 2.62, 2.62], "bonds_that_tie_it_to_the_surface_Å": {"Zr111": [2.14, 2.15]}, "ligands'_bonds_to_metal_atoms_Å": ["tfac: O129–Zr111 2.18, O138–Zr111 2.09", "tfac: O143–Zr111 2.17, O152–Zr111 2.10", "tfac: O171–Zr111 2.50, O180–Zr113 2.04"], "rise_from_its_starting_place_Å": -0.01, "bader_charges_e": {"Zr111": 2.82, "O129": -1.18, "O138": -1.23, "O143": -1.2, "O152": -1.23, "O157": -1.22, "O166": -1.24, "O171": -1.2, "O180": -1.23, "sum over the ligands": -2.54}, "gap_eV": {"r²SCAN+rVV10": 2.78, "HSE06-D3(BJ)": 3.56}, "band_edges_from_the_vacuum_eV": {"r²SCAN+rVV10": {"highest_filled": -6.07, "lowest_empty": -3.29}, "HSE06-D3(BJ)": {"highest_filled": -6.5, "lowest_empty": -2.95}}, "dipole_e_Å": 1.35, "positions_Å": "Zr111 0.62 6.06 18.15; Zr112 4.92 7.19 15.07; Zr113 -0.69 10.81 15.16; F114 1.55 5.14 16.44; F116 -0.12 6.99 16.37; O129 1.70 7.94 18.42; C130 2.04 8.54 19.46; C131 2.75 9.88 19.23; F132 3.32 9.93 18.02; F133 3.71 10.10 20.14; F134 1.87 10.89 19.32; C135 1.81 8.15 20.78; C136 1.09 7.00 21.11; C137 0.88 6.59 22.53; O138 0.58 6.22 20.23; H139 2.19 8.77 21.58; H140 -0.18 6.40 22.69; H141 1.23 7.35 23.23; H142 1.41 5.66 22.70; O143 0.59 3.95 18.63; C144 -0.34 3.09 18.78; C145 0.14 1.70 19.24; F146 0.91 1.83 20.34; F147 0.88 1.10 18.30; F148 -0.87 0.89 19.55; C149 -1.70 3.29 18.63; C150 -2.19 4.56 18.30; C151 -3.65 4.83 18.26; O152 -1.41 5.54 18.07; H153 -2.39 2.47 18.79; H154 -3.85 5.79 17.80; H155 -4.03 4.85 19.29; H156 -4.19 4.02 17.75; O157 2.77 5.63 18.56; C158 3.73 5.73 19.36; C159 3.71 4.81 20.61; F160 2.60 4.09 20.69; F161 3.83 5.53 21.75; F162 4.76 3.97 20.58; C163 4.85 6.56 19.31; C164 5.27 7.43 18.30; C165 6.32 8.43 18.61; O166 4.79 7.41 17.11; H167 5.45 6.58 20.21; H168 6.50 8.51 19.67; H169 6.02 9.40 18.20; H170 7.24 8.17 18.08; O171 -0.81 8.08 18.54; C172 -1.44 8.83 19.30; C173 -2.12 8.20 20.55; F174 -3.33 8.72 20.79; F175 -1.38 8.42 21.66; F176 -2.27 6.88 20.42; C177 -1.58 10.23 19.26; C178 -1.11 11.15 18.34; C179 -1.15 12.60 18.68; O180 -0.59 10.85 17.20; H181 -2.09 10.66 20.11; H182 -1.53 12.77 19.69; H183 -1.76 13.15 17.96; H184 -0.14 13.01 18.60"}, {"state": "Htfac", "formula": "C₅H₅O₂F₃", "bonded_neighbours_Å": {"H1": "O11 1.02"}, "bader_charges_e": {"H1": 0.65, "O11": -1.19}}, {"state": "HF", "formula": "HF", "bonded_neighbours_Å": {"H1": "F2 0.92"}, "bader_charges_e": {"H1": 0.72, "F2": -0.72}}, {"state": "the surface without its Zr atom and 4 F", "formula": "Zr₃₅O₄₈F₄₄", "other_starts_relaxed_by_dft_lie_higher_by_eV": [0.06, 0.09, 0.1, 0.12, 0.15, 1.17, 1.21, 1.3, 1.33, 1.37], "bonded_neighbours_Å": {"F123": "Zr105 1.89", "F126": "Zr111 1.89", "F121": "Zr102 1.89", "F124": "Zr106 1.90", "Zr112": "F127 1.88, F117 2.12, F100 2.24, F114 2.41, O85 2.06, O109 2.15, O89 2.16", "Zr106": "F124 1.90, F119 2.19, O88 2.11, O108 2.13, O85 2.16, O91 2.25, O80 2.30"}, "gap_eV": {"r²SCAN+rVV10": 4.55, "HSE06-D3(BJ)": 5.69}, "dipole_e_Å": 0.01, "positions_Å": "Zr105 8.45 9.46 14.56; Zr106 14.61 13.20 14.60; Zr112 11.37 10.92 15.24; F121 5.50 10.90 16.69; F123 8.24 9.57 16.44; F124 14.81 12.93 16.47; F126 4.81 7.33 17.01"}, {"state": "Zr(tfac)₄", "formula": "ZrC₂₀H₁₆O₈F₁₂", "other_starts_relaxed_by_dft_lie_higher_by_eV": [0.05], "bonded_neighbours_Å": {"Zr1": "8 O at 2.17 to 2.21"}, "bader_charges_e": {"Zr1": 2.77, "O2": -1.21, "O11": -1.22, "O16": -1.21, "O25": -1.23, "O30": -1.21, "O39": -1.23, "O44": -1.21, "O53": -1.23}, "homo_lumo_gap_eV": {"r²SCAN+rVV10": 3.38, "HSE06-D3(BJ)": 4.22}, "positions_Å": "Zr1 11.09 10.60 11.27; O2 9.54 10.84 12.83; C3 8.53 11.60 12.91; C4 7.59 11.22 14.06; F5 6.49 11.98 14.10; F6 8.22 11.35 15.24; F7 7.21 9.94 13.95; C8 8.24 12.69 12.12; C9 9.16 13.15 11.16; C10 8.86 14.37 10.35; O11 10.26 12.58 10.93; H12 7.33 13.24 12.29; H13 8.00 14.92 10.73; H14 8.66 14.06 9.33; H15 9.74 15.01 10.32; O16 12.76 12.04 11.19; C17 13.84 12.12 11.85; C18 14.83 13.12 11.26; F19 16.00 13.15 11.91; F20 14.31 14.36 11.29; F21 15.09 12.83 9.97; C22 14.17 11.44 13.00; C23 13.22 10.62 13.65; C24 13.56 9.94 14.93; O25 12.06 10.42 13.20; H26 15.14 11.59 13.45; H27 14.49 10.30 15.37; H28 13.66 8.87 14.73; H29 12.74 10.06 15.64; O30 9.20 10.22 10.18; C31 8.27 9.39 10.37; C32 7.03 9.67 9.52; F33 6.59 10.92 9.75; F34 7.33 9.58 8.21; F35 6.02 8.83 9.77; C36 8.29 8.28 11.19; C37 9.47 7.91 11.87; C38 9.51 6.67 12.71; O39 10.55 8.57 11.80; H40 7.42 7.65 11.27; H41 9.58 6.98 13.75; H42 8.62 6.06 12.58; H43 10.41 6.10 12.48; O44 12.84 9.32 10.88; C45 13.70 9.32 9.95; C46 14.89 8.40 10.24; F47 15.46 8.73 11.41; F48 15.84 8.46 9.30; F49 14.49 7.13 10.33; C50 13.64 10.01 8.76; C51 12.49 10.74 8.40; C52 12.42 11.43 7.08; O53 11.48 10.84 9.15; H54 14.46 9.93 8.06; H55 13.23 11.15 6.41; H56 12.46 12.51 7.26; H57 11.45 11.22 6.61"}, {"state": "ZrF₄", "formula": "ZrF₄", "bonded_neighbours_Å": {"Zr1": "F5 1.90, F3 1.90, F2 1.90, F4 1.90"}, "bader_charges_e": {"Zr1": 2.75, "F5": -0.69}}]}, "notes_on_the_results": {"doubts": ["In the surface with 3 tfac on its Zr atom and 3 F fewer the ligands come within 2.7 Å of their periodic images, so its energy is that of a crowded layer.", "In the surface with 3 tfac on its Zr atom and 3 F fewer, 4 atoms that lay over 6 Å from the site have moved by over 0.9 Å, so its energy includes a wider rearrangement, and may depend on the cell.", "In the surface with 4 tfac on its Zr atom and 4 F fewer the ligands come within 2.4 Å of their periodic images, so its energy is that of a crowded layer.", "In the surface with 4 tfac on its Zr atom and 4 F fewer, 4 atoms that lay over 6 Å from the site have moved by over 0.9 Å, so its energy includes a wider rearrangement, and may depend on the cell."]}, "run_times": ["r²SCAN+rVV10 relaxation in our DFT code, with the learned potential PET-MAD choosing the steps, 71 runs (127 to 184 atoms): 41 to 410 s each on 16 vCPUs (AMD EPYC, AMD EPYC 9755, Intel Xeon, Intel Xeon 6975P-C).", "r²SCAN+rVV10 single point in our DFT code, with a search for lower electronic states, 71 runs (127 to 184 atoms): 79 to 709 s each on 16 vCPUs (AMD EPYC, AMD EPYC 9755, Intel Xeon, Intel Xeon 6975P-C).", "search for low forms with the learned potential PET-MAD and D3(BJ), 18 runs (127 to 184 atoms): 1,258 to 8,755 s each on 16 vCPUs (AMD EPYC, Intel Xeon).", "search for low forms with the learned potential PET-MAD and D3(BJ), 2 runs (132 atoms): 2,909 to 4,368 s each on 32 vCPUs (AMD EPYC, Intel Xeon).", "rev-vdW-DF2 single point in our DFT code, with a search for lower electronic states, 5 runs (127 to 184 atoms): 92 to 159 s each on 16 vCPUs (AMD EPYC 9755, Intel Xeon 6975P-C).", "RPBE single point in our DFT code, with a search for lower electronic states, 5 runs (127 to 184 atoms): 79 to 156 s each on 16 vCPUs (AMD EPYC 9755).", "HSE06-D3(BJ) single point in our DFT code, with a search for lower electronic states, 5 runs (127 to 184 atoms): 18 to 26 s each on one H100.", "ωB97M-V single point in our DFT code, with a search for lower electronic states, 5 runs (127 to 184 atoms): 46 to 64 s each on one H100.", "search for a molecule's low forms with the learned potential OrbMol-v2, 4 runs (2 to 57 atoms): 13 to 888 s each on 8 vCPUs (AMD EPYC, Intel Xeon).", "r²SCAN+rVV10 relaxation of a molecule in our DFT code, with the learned potential OrbMol-v2 choosing the steps, 5 runs (2 to 57 atoms): 12 to 186 s each on 16 vCPUs (AMD EPYC, Intel Xeon).", "r²SCAN+rVV10 single point of a molecule in our DFT code, with a search for lower electronic states, 3 runs (15 to 57 atoms): 43 to 206 s each on 16 vCPUs (AMD EPYC, Intel Xeon).", "rev-vdW-DF2 single point of a molecule in our DFT code, with a search for lower electronic states, 2 runs (15 to 57 atoms): 20 to 85 s each on 16 vCPUs (AMD EPYC, Intel Xeon).", "RPBE single point of a molecule in our DFT code, with a search for lower electronic states, 2 runs (15 to 57 atoms): 10 to 120 s each on 16 vCPUs (AMD EPYC, Intel Xeon).", "HSE06-D3(BJ) single point of a molecule in our DFT code, with a search for lower electronic states, 2 runs (5 to 15 atoms): 12 to 19 s each on one H200.", "ωB97M-V single point of a molecule in our DFT code, with a search for lower electronic states, 2 runs (5 to 15 atoms): 14 to 22 s each on one H200.", "r²SCAN+rVV10 single point of a molecule in our DFT code, with a search for lower electronic states, 2 runs (2 to 5 atoms): 32 to 44 s each on 8 vCPUs (AMD EPYC).", "rev-vdW-DF2 single point of a molecule in our DFT code, with a search for lower electronic states, 2 runs (2 to 5 atoms): 18 to 20 s each on 8 vCPUs (AMD EPYC).", "RPBE single point of a molecule in our DFT code, with a search for lower electronic states, 2 runs (2 to 5 atoms): 9 to 12 s each on 8 vCPUs (AMD EPYC).", "HSE06-D3(BJ) single point of a molecule in our DFT code, with a search for lower electronic states (2 atoms): 19 s on 8 vCPUs (AMD EPYC).", "ωB97M-V single point of a molecule in our DFT code, with a search for lower electronic states (2 atoms): 66 s on 8 vCPUs (AMD EPYC).", "HSE06-D3(BJ) single point of a molecule in our DFT code, with a search for lower electronic states (57 atoms): 398 s on 16 vCPUs (Intel Xeon).", "a run of our DFT code that needed more memory (57 atoms): 531 s on 16 vCPUs (Intel Xeon).", "ωB97M-V single point of a molecule in our DFT code, with a search for lower electronic states (57 atoms): 592 s on 32 vCPUs (AMD EPYC)."]}